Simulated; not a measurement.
{"formula": "C14H14ClNO5", "space_group": "P2_1", "property": "refractive index and optical absorption", "method": {"name": "r²SCAN+rVV10 by independent particles, moved to HSE06's gap, without excitons, local fields, phonons or spin–orbit coupling", "program": "dft", "known_error": "In our tests on three crystals of molecules or rare-gas atoms the refractive index was 6 to 9% too high, partly because their relaxed cells are denser than the measured ones."}, "notes": ["Local fields, which are strong in a molecule or a molecular ion, would lower the index most along its bonds, and can halve the birefringence, though they hardly changed a carbonate's.", "The onsets rest on HSE06's gap, which is too narrow in such crystals, and leave out excitons, which lower a real edge and so take back much of that error, or reverse it. In our two tests, that gap lay 0.3 and 0.4 eV above the measured edge of absorption.", "The remaining notes are on the crystal's structure and ground state.", "In a crystal of molecules, the gap in r²SCAN+rVV10 was typically 35 to 45% narrower than by G₀W₀ in our tests."], "structure": {"cell": {"a": 9.899, "b": 6.946, "c": 10.802, "beta": 115.74}, "sites": [["C", "2a", 0.0275, 0, 0.2162], ["C", "2a", 0.0204, 0.5779, 0.5908], ["C", "2a", 0.0456, 0.4901, 0.0588], ["C", "2a", 0.104, 0.976, 0.0353], ["C", "2a", 0.1231, 0.5067, 0.8769], ["C", "2a", 0.1407, 0.9827, 0.1745], ["C", "2a", 0.159, 0.5046, 0.0167], ["C", "2a", 0.1717, 0.6516, 0.6919], ["C", "2a", 0.2376, 0.5241, 0.821], ["C", "2a", 0.2797, 0.6731, 0.6266], ["C", "2a", 0.2785, 0.3286, 0.7799], ["C", "2a", 0.3262, 0.4782, 0.594], ["C", "2a", 0.3959, 0.3446, 0.7191], ["C", "2a", 0.4288, 0.1506, 0.6736], ["H", "2a", 0.1489, 0.7937, 0.7231], ["H", "2a", 0.1912, 0.9592, 0.0014], ["H", "2a", 0.1798, 0.2544, 0.7043], ["H", "2a", 0.2282, 0.76, 0.5336], ["H", "2a", 0.2569, 0.974, 0.2495], ["H", "2a", 0.229, 0.4052, 0.5152], ["H", "2a", 0.2748, 0.517, 0.0915], ["H", "2a", 0.3384, 0.5935, 0.8975], ["H", "2a", 0.3263, 0.0841, 0.5985], ["H", "2a", 0.3779, 0.752, 0.6989], ["H", "2a", 0.4088, 0.4951, 0.5527], ["H", "2a", 0.4819, 0.0532, 0.7606], ["H", "2a", 0.4744, 0.035, 0.1415], ["H", "2a", 0.5063, 0.1731, 0.6275], ["O", "2a", 0.0266, 0.081, 0.5327], ["O", "2a", 0.0719, 0.0064, 0.3569], ["O", "2a", 0.3156, 0.0218, 0.8743], ["O", "2a", 0.4144, 0.2591, 0.0144], ["O", "2a", 0.465, 0.9131, 0.1811], ["N", "2a", 0.3392, 0.1934, 0.8988], ["Cl", "2a", 0.0909, 0.495, 0.2335]], "relaxed_in": "r²SCAN+rVV10", "starting_structure": "a measured one from the Crystallography Open Database"}, "values": {"refractive_index_at_long_wavelengths": 1.7, "electronic_permittivity": 2.9, "refractive_index_at_589_nm": 1.74, "refractive_index_at_589_nm_by_polarisation": {"along b": 1.61, "at 15° from a": 1.71, "at 11° from c": 1.87}, "birefringence_at_long_wavelengths": 0.228, "birefringence_at_589_nm": 0.255, "abbe_number": 28, "onset_of_direct_absorption_at_1_per_μm_eV": 4.26, "onset_above_band_gap_eV": 1.2, "onset_of_direct_absorption_at_10_per_μm_eV": 4.47, "direct_absorption_at_589_nm_per_μm": 0, "efficiency_of_an_ideal_solar_cell_0.5_μm_thick_by_direct_absorption_percent": 0.5}, "ground_state": {"method": "r²SCAN+rVV10", "program": "dft", "energy_above_hull_meV_per_atom": 318, "magnetic_order": "none"}, "notes_on_the_results": {"notes": ["Every transition is moved up by 0.95 eV, which makes the least direct gap 3.07 eV, as in HSE06. That is also its band gap, to within 0.02 eV.", "The transition across r²SCAN+rVV10's least direct gap, at Γ, is forbidden or nearly so: its Kane energy 2|p|²/m is under 0.01 eV. The first transition at that point whose mean Kane energy is 1 eV or more lies 2.26 eV higher.", "Direct absorption that is under 1 per μm, but can still matter in a thick piece, begins at the least direct gap of 3.07 eV.", "Some polarisation reaches 1 per μm at 4.25 eV, and at 4.73 eV all of them do, a spread of 0.48 eV. The first polarisation lies at 8° from c and the last at 14° from a, 71° apart. In between, the strongest absorption falls back to 1.0 per μm, at 4.65 eV.", "Up to 10 eV, the mean ε₂, smoothed by 0.1 eV, has 6 peaks, of which the lowest in energy and the most prominent are 0.49 at 4.5 eV, 3.2 at 6.0 eV, 1.0 at 7.2 eV and 1.1 at 8.9 eV.", "Sunlight (AM1.5G) offers 1.5 mA/cm² above the band gap of 3.06 eV, of which a film 500 nm thick on a mirror, with no reflection at its front, absorbs 0.2. With only the radiative loss of a perfect absorber with that gap, a film's efficiency would be 0.5%."]}, "run_times": {"this_property": ["HSE06 single point with band energies (70 atoms, 18 k-points, bands at 7 k-points): 79 s on 32 vCPUs (Intel Xeon).", "r²SCAN+rVV10 single point with independent-particle optics (70 atoms, 30 k-points, 277 bands, k·p interpolation between the k-points): 76 s on 16 vCPUs (Intel Xeon).", "r²SCAN+rVV10 single point with independent-particle optics (70 atoms, 30 k-points, 1 k-point for the optics, 90 empty bands): 37 s on 16 vCPUs (AMD EPYC).", "Together these used 72 vCPU-minutes."]}}